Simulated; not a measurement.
{"formula": "Sr2Mg12Ag5", "space_group": "R-3m", "property": "Bader charges", "method": {"name": "r²SCAN, with Bader's analysis of the density", "program": "our DFT code", "known_error": "In our tests on over 100 crystals, our DFT code's and VASP's mean charges of an element differed by 0.01 e in the median, and by about 0.3 e at most, in perchlorates, where our DFT code's match a calculation with all the electrons."}, "notes": ["Sites are numbered by element in the order of the structure's list, and are given only where an element's atoms differ by 0.05 e or more.", "A Bader charge is not an oxidation state: in a salt it's usually smaller, and in an alloy it also counts how the atoms share the space.", "Our own script averages the atoms' charges, and gives any maximum of the density on a bond between two like atoms of a non-metal or metalloid to those atoms.", "Electrons between the atoms, as in an electride, count as an atom's unless the density has a maximum there."], "values": {"mean_charges_e": {"Sr": 1.28, "Mg": 0.97, "Ag": -2.84}, "charges_of_unlike_sites_e": {"Mg1": 0.94, "Mg2": 1.01, "Ag1": -1.06, "Ag2": -4.03}, "mean_basin_volumes_Å3": {"Sr": 23.0, "Mg": 13.6, "Ag": 45.8}}, "structure": {"cell": {"a": 10.148, "c": 14.718}, "sites": [["Sr", "6c", 0, 0, 0.3463], ["Mg", "18f", 0.2877, 0, 0], ["Mg", "18h", 0.154, 0.846, 0.183], ["Ag", "6c", 0, 0, 0.0976], ["Ag", "9d", 0.5, 0, 0.5]], "relaxed_in": "r²SCAN", "starting_structure": "a calculated one from the Alexandria database"}, "ground_state": {"method": "r²SCAN", "program": "our DFT code", "energy_above_hull_meV_per_atom": 48, "magnetic_order": "none"}, "run_times": {"this_property": ["Our DFT code, r²SCAN single point with Bader charges (19 atoms, 200 k-points): 32 s on 16 vCPUs (Intel Xeon)."]}}